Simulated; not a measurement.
{"formula": "Li5PtO4", "space_group": "P-1", "property": "magnetic ground state among collinear orders", "method": {"name": "r²SCAN", "program": "dft", "known_error": "On insulators without a U in our tests, it told rightly whether a magnet has a net moment or is an antiferromagnet in 124 of 135, missed measured ordered moments by 0.4 μB on average, and gave an order to 9 of 22 that really have none. Its competing phases and elements may have used any of our builds. Put on one zero, their energies agreed within 0.13 meV per atom in nine of ten, but about one magnetic run in fifty ended in another state."}, "notes": ["The moments are spins alone, and a site's is that within a sphere whose radius is about 0.4 of its atom's shortest bond.", "A label such as O1 counts that element's sites, in the structure's order.", "The values with spin–orbit coupling rest on a further run, with no atom moved and the spins started along c. All the others leave it out.", "The magnetic orders were compared without spin–orbit coupling, which is strong on Pt, and can change which is lowest."], "caution": "Some of these results are doubtful; see the notes after them.", "structure": {"cell": {"a": 3.492, "b": 5.002, "c": 5.632, "alpha": 89.57, "beta": 75.45, "gamma": 82.83}, "sites": [["Li", "1a", 0, 0, 0], ["Li", "2i", 0.3112, 0.9966, 0.3525], ["Li", "2i", 0.3116, 0.4763, 0.8549], ["Pt", "1g", 0, 0.5, 0.5], ["O", "2i", 0.1487, 0.1744, 0.6765], ["O", "2i", 0.2303, 0.3163, 0.1714]], "relaxed_in": "r²SCAN", "starting_structure": "a calculated one from the Alexandria database"}, "values": {"magnetic_order": "antiferromagnetic", "kind_of_order_is_decided_in_this_method": true, "net_moment_μB_per_formula_unit": 0.0, "site_moments_μB": {"Pt": [0.4, -0.4], "O1": [0.1, -0.1], "O2": [0.07, -0.07]}, "with_spin_orbit": {"sizes_of_spin_moments_μB": {"Pt": 0.33}}, "without_it_on_the_same_k_points": {"sizes_of_spin_moments_μB": {"Pt": 0.4}}, "list_of_orders": [{"order": "the ground state's order (spins opposed in all of the Pt–Pt pairs at 3.49 Å, none at 5.00 Å and all at 5.63 Å)", "energy_meV_per_magnetic_atom": -1.7}, {"order": "spins opposed in half of the Pt–Pt pairs at 3.49 Å, none at 5.00 Å and all at 5.63 Å", "energy_meV_per_magnetic_atom": -0.7}, {"order": "spins opposed in all of the Pt–Pt pairs at 3.49 Å, all at 5.00 Å and all at 5.63 Å", "energy_meV_per_magnetic_atom": 0.0}, {"order": "parallel spins", "energy_meV_per_magnetic_atom": 0}]}, "ground_state": {"method": "r²SCAN", "program": "dft", "energy_above_hull_meV_per_atom": 75}, "notes_on_the_results": {"notes": ["By their coarse meshes of k-points, the list's energies can be several meV off.", "Spins are opposed in all of the Pt–Pt pairs at 3.49 Å and in none at 5.00 Å. The spins form alternating (101) layers, 3.2 Å apart.", "This is the lowest state found from ten collinear starts. The list's distances and energies, per Pt, are from rougher runs with fewer k-points, on the structure relaxed from parallel spins. With the full k-points, and relaxed only where that promised a gain, this state lies 1.8 meV per Pt below parallel spins. Relaxing this order promised next to no gain, so its structure is the one to which the parallel start relaxed. The list leaves out further states, from +0.2 up.", "Without a U, the gap in r²SCAN of a compound with moments on an open d shell can be several times too narrow."]}}